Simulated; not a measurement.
{"formula": "CaIr5P2", "space_group": "Immm", "property": "Bader charges", "method": {"name": "r²SCAN, with Bader's analysis of the density", "program": "our DFT code", "known_error": "In our tests on over 100 crystals, our DFT code's and VASP's mean charges of an element differed by 0.01 e in the median, and by about 0.3 e at most, in perchlorates, where our DFT code's match a calculation with all the electrons."}, "notes": ["A Bader charge is not an oxidation state: in a salt it's usually smaller, and in an alloy it also counts how the atoms share the space.", "Our own script averages the atoms' charges, and gives any maximum of the density on a bond between two like atoms of a non-metal or metalloid to those atoms.", "Electrons between the atoms, as in an electride, count as an atom's unless the density has a maximum there.", "The values leave out spin–orbit coupling."], "values": {"mean_charges_e": {"Ca": 1.44, "Ir": -0.34, "P": 0.13}, "mean_basin_volumes_Å3": {"Ca": 12.1, "Ir": 17.5, "P": 12.1}}, "structure": {"cell": {"a": 3.915, "b": 6.809, "c": 9.3}, "sites": [["Ca", "2a", 0, 0, 0], ["Ir", "2d", 0.5, 0, 0.5], ["Ir", "8l", 0, 0.2035, 0.351], ["P", "4j", 0.5, 0, 0.2534]], "relaxed_in": "r²SCAN", "starting_structure": "a calculated one from the Alexandria database"}, "ground_state": {"method": "r²SCAN", "program": "our DFT code", "energy_above_hull_meV_per_atom": 58, "magnetic_order": "none"}, "run_times": {"this_property": ["Our DFT code, r²SCAN single point with Bader charges (8 atoms, 720 k-points): 35 s on 4 vCPUs (AMD EPYC)."]}}